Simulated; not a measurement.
{"formula": "C18H32N8O6PtS4", "space_group": "P-1", "property": "refractive index and optical absorption", "method": {"name": "r²SCAN+rVV10 by independent particles, moved to HSE06's gap, without excitons, local fields, phonons or spin–orbit coupling", "program": "dft", "known_error": "In our tests on three crystals of molecules or rare-gas atoms the refractive index was 6 to 9% too high, partly because their relaxed cells are denser than the measured ones."}, "notes": ["If p, d or f levels of Pt form a band edge, spin–orbit coupling mixes them, which can brighten a weak or forbidden transition, though not one that parity forbids, and can shrink the spread between polarisations.", "The onsets rest on HSE06's gap, which is too narrow in such crystals, and leave out excitons, which lower a real edge and so take back much of that error, or reverse it. In our two tests, that gap lay 0.3 and 0.4 eV above the measured edge of absorption.", "Coordinates of k are in the reciprocal axes of the conventional cell."], "caution": "The crystal's structure or ground state is in some doubt; see the notes after the results.", "values": {"refractive_index_at_long_wavelengths": 1.98, "electronic_permittivity": 3.94, "refractive_index_at_589_nm": 2.07, "refractive_index_at_589_nm_by_polarisation": {"at 43° from b": 1.44, "at 32° from a": 1.79, "at 37° from c": 2.99}, "birefringence_at_long_wavelengths": 0.402, "birefringence_at_589_nm": 1.543, "abbe_number": null, "onset_of_direct_absorption_at_1_per_μm_eV": 2.0, "onset_above_band_gap_eV": 0.01, "onset_of_direct_absorption_at_10_per_μm_eV": 2.0, "direct_absorption_at_589_nm_per_μm": 32, "efficiency_of_an_ideal_solar_cell_0.5_μm_thick_by_direct_absorption_percent": 19.9}, "structure": {"cell": {"a": 8.609, "b": 9.301, "c": 9.563, "alpha": 90.3, "beta": 114.79, "gamma": 104.37}, "sites": [["N", "2i", 0.0994, 0.3721, 0.1016], ["N", "2i", 0.1183, 0.1503, 0.371], ["N", "2i", 0.2551, 0.4777, 0.9661], ["N", "2i", 0.4219, 0.1944, 0.4993], ["H", "2i", -0.0054, 0.2913, 0.1003], ["H", "2i", 0.0054, 0.1207, 0.2705], ["H", "2i", 0.03, 0.7701, 0.5428], ["H", "2i", 0.142, 0.1661, 0.5996], ["H", "2i", 0.1102, 0.477, 0.2963], ["H", "2i", 0.1771, 0.6029, 0.1809], ["H", "2i", 0.1972, 0.3393, 0.5299], ["H", "2i", 0.1983, 0.4881, 0.7305], ["H", "2i", 0.289, 0.5794, 0.0291], ["H", "2i", 0.3222, 0.5003, 0.2966], ["H", "2i", 0.3486, 0.3813, 0.829], ["H", "2i", 0.3137, 0.7958, 0.3692], ["H", "2i", 0.3551, 0.7107, 0.5433], ["H", "2i", 0.4129, 0.197, 0.6024], ["H", "2i", 0.4185, 0.58, 0.8666], ["H", "2i", 0.4103, 0.9073, 0.5512], ["Pt", "1a", 0, 0, 0], ["C", "2i", 0.1071, 0.2259, 0.4981], ["C", "2i", 0.146, 0.3603, 0.987], ["C", "2i", 0.1823, 0.4954, 0.2249], ["C", "2i", 0.271, 0.1479, 0.3688], ["C", "2i", 0.3075, 0.4809, 0.8405], ["C", "2i", 0.3385, 0.8757, 0.9225], ["C", "2i", 0.378, -0.0001, 0.8362], ["C", "2i", 0.4051, 0.8049, 0.4912], ["C", "2i", 0.4645, 0.8715, 0.0831], ["O", "2i", 0.1974, 0.7741, 0.8571], ["O", "2i", 0.2782, -0.0037, 0.6978], ["O", "2i", 0.4388, 0.7609, 0.1516], ["S", "2i", 0.0613, 0.1955, 0.8623], ["S", "2i", 0.2842, 0.0932, 0.202]], "relaxed_in": "r²SCAN+rVV10", "starting_structure": "a measured one from the Crystallography Open Database"}, "ground_state": {"method": "r²SCAN+rVV10", "program": "dft", "energy_above_hull_meV_per_atom": 190, "magnetic_order": "none"}, "notes_on_the_results": {"notes": ["Every transition is moved up by 0.49 eV, which makes the least direct gap 2.00 eV, as in HSE06. That is also its band gap, to within 0.02 eV.", "The transition across r²SCAN+rVV10's least direct gap, at the zone-boundary point k = (0.5, 0, 0), is weak: its Kane energy 2|p|²/m is 0.42 eV, as a mean over polarisations. The first transition at that point whose mean Kane energy is 1 eV or more lies 3.04 eV higher. But absorption is strong just above that gap, so the transition across the least direct gap doesn't describe the edge.", "Some polarisation reaches 1 per μm at 2.00 eV, and at 2.24 eV all of them do, a spread of 0.24 eV. The first polarisation lies at 40° from b and the last at 20° from a, 84° apart.", "Up to 9 eV, the mean ε₂, smoothed by 0.1 eV, has 5 peaks, of which the lowest in energy and the most prominent are 4.5 at 2.1 eV, 4.8 at 2.3 eV, 2.0 at 4.3 eV and 3.8 at 5.3 eV.", "Light of 589 nm lies above the direct gap, so the index there is the real part of a complex one, which we haven't tested and which can change fast with the wavelength. The mean index doesn't rise from 656 nm to 486, where it is 2.55 and 1.12, so it has no Abbe number.", "The mean indices, the absorption, its onsets and the efficiency are from n and k averaged over the three principal polarisations, whose permittivities are the eigenvalues of the complex tensor. The electronic permittivity is the mean of those eigenvalues in the static limit, and so needn't be the mean index squared. At 589 nm the three polarisations have indices of 1.45, 1.78 and 2.99, and coefficients 4πk/λ of 94, 1.7 and 0.16 per μm. The onsets that are given for single polarisations are for linear ones, which needn't be these. Where the polarisations differ much, a real film or powder can be far from their mean, depending on its grains' size and orientation. For the first polarisation, ε₁ is negative, and a flat face would reflect 77% of the light, so the coefficient says how fast light dies away inside the crystal, and not how much of a beam is absorbed. Strong transitions at lower photon energies push at least one polarisation's ε₁ near or below zero there. Local fields and those transitions' lifetimes would move and weaken that resonance, so the values at this wavelength are only rough.", "Sunlight (AM1.5G) offers 14.7 mA/cm² above the band gap of 1.99 eV, of which a film 500 nm thick on a mirror, with no reflection at its front, absorbs 12.8. With only the radiative loss of a perfect absorber with that gap, a film's efficiency would be 19.9%.", "Part of the solar current comes from photon energies at which a polarisation has a negative ε₁, and a flat face would reflect over 90% of its light. Leaving those k out would lower the efficiency from 19.9 to 17.7%.", "The remaining notes are on the crystal's structure and ground state.", "In our tests on crystals of molecules, so narrow a gap in r²SCAN+rVV10 was typically 25 to 40% narrower than HSE06's."]}, "run_times": {"this_property": ["HSE06 single point with band energies (69 atoms, 18 k-points, bands at 9 k-points): 38 s on 32 vCPUs (AMD EPYC).", "r²SCAN+rVV10 single point with independent-particle optics (69 atoms, 36 k-points, 280 bands, k·p interpolation between the k-points): 67 s on 16 vCPUs (Intel Xeon).", "r²SCAN+rVV10 single point with independent-particle optics (69 atoms, 36 k-points, 1 k-point for the optics, 94 empty bands): 50 s on 16 vCPUs (Intel Xeon).", "Together these used 51 vCPU-minutes."]}}